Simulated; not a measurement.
{"formula": "Nb2Rh3Pt3", "space_group": "Pmmm", "property": "orbital make-up of the electronic states", "method": {"name": "r²SCAN, with Löwdin's projections of the states", "program": "our DFT code", "known_error": "In our tests on 61 crystals, our DFT code and VASP agreed within 0.05 eV on a centre and 1 point on a share nine times in ten, but another choice of orbitals often changes a share by 10 to 60% of itself, and typically moves a centre by 0.1 eV, or by 0.3 for an early metal's d and 0.7 for a metal's p."}, "notes": ["Our DFT code projects the states on free atoms' orbitals, made orthogonal by Löwdin's method, and our own script averages over energy, so counts and shares are approximate.", "A shell's centre is the mean energy of the middle 80% of its filled states, over all its element's atoms, and its marks are the means around their 10% and 90% points. Its count includes its share of the bonds, so a formally empty shell has one too.", "Energies are from the Fermi level, and states are counted down to −12 eV, or −17 for Nb 4d. A shell may have gaps between its marks, so its centre is a mean and needn't be a level. Weight in a distant band can pull a mark far out, and the centre too.", "Densities of states are of both spins, and are converged to about 5%, except beside narrow peaks and in dips. Those at the Fermi level are averaged over about 0.1 eV, so beside a steep edge they take in its tail.", "The rest of the states lies in shells that aren't named, such as most elements' outer s, or in no orbital, as between the atoms. Most metals' empty p shells aren't projected on, so their neighbours' counts and shares take in part of that weight.", "These states are calculated without spin–orbit coupling, which would split Pt 5d."], "structure": {"cell": {"a": 3.919, "b": 3.966, "c": 7.73}, "sites": [["Nb", "2q", 0, 0, 0.2442], ["Rh", "1b", 0.5, 0, 0], ["Rh", "1d", 0.5, 0, 0.5], ["Rh", "1e", 0, 0.5, 0], ["Pt", "1g", 0, 0.5, 0.5], ["Pt", "2t", 0.5, 0.5, 0.2482]], "relaxed_in": "r²SCAN", "starting_structure": "a calculated one from the Alexandria database"}, "values": {"filled_shells": {"Nb 4d": {"electrons_per_atom": 4.0, "centre_eV": -3.75, "lower_mark_eV": -6.3, "upper_mark_eV": -1.2}, "Rh 4d": {"electrons_per_atom": 8.2, "centre_eV": -3.07, "lower_mark_eV": -5.7, "upper_mark_eV": -1.0}, "Pt 5d": {"electrons_per_atom": 8.8, "centre_eV": -4.18, "lower_mark_eV": -6.2, "upper_mark_eV": -1.6}}, "states_at_the_fermi_level_per_eV_per_atom": 0.5, "mean_states_per_eV_per_atom_in_ranges_from_the_fermi_level": {"−1.5 to 0 eV": 0.71, "−0.3 to 0 eV": 0.69, "0 to 0.3 eV": 0.35, "0 to 1.5 eV": 0.97}, "shares_at_the_fermi_level_percent": {"Rh 4d": 51, "Pt 5d": 34, "Nb 4d": 11, "the rest": 4}, "states_at_the_fermi_level_per_eV_per_atom_of_its_element": {"Nb 4d": 0.22, "Rh 4d": 0.68, "Pt 5d": 0.46}}, "ground_state": {"method": "r²SCAN", "program": "our DFT code", "energy_above_hull_meV_per_atom": 6, "magnetic_order": "none"}, "notes_on_the_results": {"notes": ["Within 1.5 eV of the Fermi level the density of states, per eV and atom and averaged over about 0.1 eV, is highest (1.59) at +0.85 eV. Within 1.5 eV of the Fermi level it is lowest (0.30) at +0.30 eV."]}, "run_times": {"this_property": ["Our DFT code, r²SCAN single point with density of states (8 atoms, 405 k-points, 2,601-point k-mesh for the density of states): 25 s on 16 vCPUs (AMD EPYC)."]}}